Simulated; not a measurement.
{"formula": "Li3PaZr2Se6", "space_group": "C2/m", "property": "relaxed structure and formation energy", "method": {"name": "r²SCAN", "program": "dft", "known_error": "On compounds of Pa to Cm in our tests, with or without rVV10, it missed over 50 measured formation enthalpies by 0.07 to 0.08 eV per atom and 147 volumes by 2.2% on average. Its competing phases and elements may have used any of our builds. Put on one zero, their energies agreed within 0.13 meV per atom in nine of ten, but about one magnetic run in fifty ended in another state."}, "notes": ["A learned potential took the relaxation's first steps, and DFT finished it. No distortion of lower symmetry was looked for, except any that an order of spins or orbitals brings, so the crystal may be unstable against one.", "The values with spin–orbit coupling rest on a further run, with no atom moved and the spins started along c. All the others leave it out. With Pa to Cm we haven't tested the coupling's effect on the formation energy against measurement, and it can differ much between functionals and between programs.", "The hull is built from a list of measured and predicted phases of these elements, in the same method. Most of those were relaxed by a learned potential and then loosely by DFT, which in a few left the potential's cell as it was.", "In our tests the cohesive energies of 22 transition metals missed by 0.4 eV per atom on average, and a compound carries its elements' errors in proportion.", "In our tests the cohesive energies of Th to Cm missed by up to 1 eV per atom.", "The states at the Fermi level are averaged over about 0.1 eV.", "A label such as Li1 counts that element's sites, in the structure's order.", "Our list of phases has no other structure of this formula, so none was compared.", "Few compounds of Pa have been made, so a missing competing phase is likelier than usual.", "A partly filled 5f shell has several states in r²SCAN, and a calculation can end in one that is up to 0.1 eV per atom above the lowest, with another gap and another ranking of the magnetic orders. In our tests, r²SCAN's volumes for metals with moments on uranium, plutonium or americium ran from 6% too small to 15% too large.", "Protactinium has no stable isotope, so this crystal is radioactive.", "DFT can miss strong correlation in the 5f bands of protactinium, so the real states at the Fermi level may be quite different.", "r²SCAN can give a metal moments that are too large, or that the real one lacks, and can choose the wrong order."], "caution": "Some of these results are doubtful; see the notes after them.", "structure": {"cell": {"a": 6.675, "b": 11.563, "c": 7.019, "beta": 108.41}, "sites": [["Li", "2a", 0, 0, 0], ["Li", "4g", 0, 0.3302, 0], ["Pa", "2d", 0, 0.5, 0.5], ["Zr", "4h", 0, 0.1549, 0.5], ["Se", "4i", 0.2474, 0, 0.764], ["Se", "8j", 0.2467, 0.1735, 0.2503]], "relaxed_in": "r²SCAN", "before_relaxation": {"source": "a calculated one from the Alexandria database", "space_group": "C2/m", "cell": {"a": 6.6, "b": 11.435, "c": 7.078, "beta": 108.09}, "sites": [["Li", "2a", 0, 0, 0], ["Li", "4g", 0, 0.3339, 0], ["Pa", "2d", 0, 0.5, 0.5], ["Zr", "4h", 0, 0.1667, 0.5], ["Se", "4i", 0.2454, 0, 0.7562], ["Se", "8j", 0.2448, 0.17, 0.2439]]}}, "values": {"formation_energy_eV_per_atom": -1.526, "energy_above_hull_meV_per_atom": 37, "cohesive_energy_eV_per_atom": 4.66, "band_gap_eV": 0.0, "states_at_fermi_level_per_eV_per_atom": 0.23, "unenhanced_sommerfeld_coefficient_mJ_per_K2_per_mol_of_atoms": 0.53, "density_g_per_cm3": 5.87, "volume_Å3_per_atom": 21.42, "magnetic_order": "antiferromagnetic", "kind_of_order_is_decided_in_this_method": true, "net_moment_μB_per_formula_unit": 0.0, "formation_energy_with_spin_orbit_eV_per_atom": -1.525, "band_gap_with_spin_orbit_eV": 0.0, "states_at_fermi_level_with_spin_orbit_per_eV_per_atom": 0.26, "dimensions_of_bonding": 3, "is_polar": false, "nearest_neighbours_Å": {"Li–Se": 2.68, "Zr–Se": 2.73, "Pa–Se": 2.84}, "neighbours": {"Li1": "6 Se (2 at 2.68 and 4 at 2.83 Å) [LiSe₆ octahedron]", "Li2": "6 Se (2 at 2.69, 2 at 2.77 and 2 at 2.80 Å) [LiSe₆ octahedron, angles 87 to 95°]", "Pa": "6 Se (4 at 2.84 and 2 at 2.87 Å) and 4 Zr at 3.79 Å [PaSe₆ octahedron]", "Zr": "6 Se (2 at 2.73, 2 at 2.77 and 2 at 2.83 Å), 1 Zr at 3.58 Å and 2 Pa at 3.79 Å [ZrSe₆ octahedron, angles 85 to 98°]", "Se1": "3 Li (1 at 2.68 and 2 at 2.77 Å), 2 Zr at 2.73 Å and 1 Pa at 2.87 Å", "Se2": "3 Li (1 at 2.69, 1 at 2.80 and 1 at 2.83 Å), 2 Zr at 2.77 and 2.83 Å and 1 Pa at 2.84 Å"}, "shortest_distances_of_other_pairs_Å": {"Li–Li": 3.82, "Li–Zr": 3.94}, "lowest_mixture_of_other_formulas": [{"formula": "Li2PaSe3", "space_group": "Fddd", "share_of_atoms": 0.5, "formation_energy_eV_per_atom": -1.561, "structure_is_by_analogy": true}, {"formula": "LiZrSe2", "space_group": "P6_3/mmc", "share_of_atoms": 0.333, "formation_energy_eV_per_atom": -1.569, "structure_is_from": "Alexandria"}, {"formula": "ZrSe", "space_group": "P-6m2", "share_of_atoms": 0.167, "formation_energy_eV_per_atom": -1.554, "structure_is_from": "the Materials Project"}], "energy_above_that_mixture_meV_per_atom": 37}, "notes_on_the_results": {"notes": ["Through its 6 Se, each Li shares edges with 6 Li, 2 Pa and 4 Zr, and corners with 2 Pa and 4 Zr. Through its 6 Se, Pa shares edges with 6 Li and 6 Zr, and corners with 6 Li. Through its 6 Se, Zr shares edges with 6 Li, 3 Pa and 3 Zr, and corners with 6 Li.", "The formation energy is relative to bcc Li, tetragonal Pa, ω-Zr (lower in r²SCAN than its usual form) and trigonal Se.", "The moments on protactinium are the spins alone, without the orbital moment, which opposes the spin and is usually as large or larger. The real moments on protactinium, and their order, may be quite different, and in many such metals they vanish."]}, "run_times": {"relaxation_and_ground_state": ["The learned potential PET-MAD, first guess at the structure, which DFT may not use (12 atoms): 13 s on 4 vCPUs (AMD EPYC).", "r²SCAN single point (12 atoms, 32 k-points, spin-polarised): 10 s on 4 vCPUs (AMD EPYC).", "r²SCAN single point, 20 runs: from 6 s (12 atoms, 192 k-points, light settings) to 65 s (12 atoms, 360 k-points, spin-polarised) on 16 vCPUs (Intel Xeon), summing to 11 min.", "r²SCAN relaxation, 2 runs (spin-polarised): 40 s (24 atoms, 80 k-points, 5 steps) and 67 s (12 atoms, 180 k-points, 13 steps) on 16 vCPUs (Intel Xeon).", "r²SCAN single point with band energies (24 atoms, 180 k-points, bands at 149 k-points, spin-polarised): 2.5 min on 16 vCPUs (Intel Xeon).", "r²SCAN single point with density of states (24 atoms, 45 k-points, 360-point k-mesh for the density of states, spin-polarised): 68 s on 16 vCPUs (Intel Xeon).", "r²SCAN+SOC single point with density of states (24 atoms, 45 k-points, 360-point k-mesh for the density of states): 2.6 min on 16 vCPUs (Intel Xeon).", "Together these used 5.0 vCPU-hours."]}}